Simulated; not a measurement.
{"formula": "C12H12Br4N2O4", "space_group": "C2/c", "property": "electric field gradients and quadrupole couplings", "method": {"name": "r²SCAN+rVV10", "program": "dft", "known_error": "In our tests on 74 crystals, 83 quadrupole couplings of various elements lay typically 10% from the measured ones, and within 25% four times in five, though small ones can be far off."}, "notes": ["The gradients are for atoms at rest. Vzz is the tensor's principal value of largest size. A coupling is the size of eQVzz/h, for the isotope's tabulated quadrupole moment Q (Stone, IAEA, INDC(NDS)-0833, 2021). A site's number counts its element's sites in the structure's order.", "Our tests had no ²H, and no ¹⁴N in a molecule. Where water or a CH₃, NH₃ or NH₄ group turns, a measured coupling is an average, and can be far smaller.", "The remaining notes are on the crystal's structure and ground state.", "In a crystal of molecules, the gap in r²SCAN+rVV10 was typically 35 to 45% narrower than by G₀W₀ in our tests."], "caution": "Some of these results are doubtful; see the notes after them.", "values": {"sites": {"C1": {"Vzz_1e21_V_per_m2": 2.84, "asymmetry": 0.63}, "C2": {"Vzz_1e21_V_per_m2": -2.84, "asymmetry": 0.84}, "C3": {"Vzz_1e21_V_per_m2": 2.88, "asymmetry": 0.82}, "C4": {"Vzz_1e21_V_per_m2": -2.52, "asymmetry": 0.68}, "C5": {"Vzz_1e21_V_per_m2": 3.03, "asymmetry": 0.43}, "C6": {"Vzz_1e21_V_per_m2": 4.63, "asymmetry": 0.25}, "H1": {"Vzz_1e21_V_per_m2": 2.63, "asymmetry": 0.04, "isotope": "2H", "quadrupole_coupling_size_MHz": 0.182, "highest_NQR_line_MHz": 0.138}, "H2": {"Vzz_1e21_V_per_m2": 2.6, "asymmetry": 0.05, "isotope": "2H", "quadrupole_coupling_size_MHz": 0.179, "highest_NQR_line_MHz": 0.137}, "H3": {"Vzz_1e21_V_per_m2": 2.63, "asymmetry": 0.04, "isotope": "2H", "quadrupole_coupling_size_MHz": 0.182, "highest_NQR_line_MHz": 0.138}, "H4": {"Vzz_1e21_V_per_m2": 2.62, "asymmetry": 0.07, "isotope": "2H", "quadrupole_coupling_size_MHz": 0.181, "highest_NQR_line_MHz": 0.139}, "H5": {"Vzz_1e21_V_per_m2": 2.67, "asymmetry": 0.09, "isotope": "2H", "quadrupole_coupling_size_MHz": 0.185, "highest_NQR_line_MHz": 0.143}, "H6": {"Vzz_1e21_V_per_m2": 2.73, "asymmetry": 0.06, "isotope": "2H", "quadrupole_coupling_size_MHz": 0.188, "highest_NQR_line_MHz": 0.144}, "O1": {"Vzz_1e21_V_per_m2": -12.3, "asymmetry": 0.61, "isotope": "17O", "quadrupole_coupling_size_MHz": 7.63, "highest_NQR_line_MHz": 2.15}, "O2": {"Vzz_1e21_V_per_m2": 16.1, "asymmetry": 0.75, "isotope": "17O", "quadrupole_coupling_size_MHz": 9.94, "highest_NQR_line_MHz": 2.74}, "N": {"Vzz_1e21_V_per_m2": -10.4, "asymmetry": 0.05, "isotope": "14N", "quadrupole_coupling_size_MHz": 5.13, "highest_NQR_line_MHz": 3.91}, "Br1": {"Vzz_1e21_V_per_m2": 77.1, "asymmetry": 0.14, "Vzz_axis": "towards a neighbouring C", "isotope": "79Br", "quadrupole_coupling_size_MHz": 575, "highest_NQR_line_MHz": 289}, "Br2": {"Vzz_1e21_V_per_m2": 77.5, "asymmetry": 0.1, "Vzz_axis": "towards a neighbouring C", "isotope": "79Br", "quadrupole_coupling_size_MHz": 578, "highest_NQR_line_MHz": 290}}}, "structure": {"cell": {"a": 21.634, "b": 6.213, "c": 12.705, "beta": 116.03}, "sites": [["C", "8f", 0.0322, 0.0235, 0.2446], ["C", "8f", 0.046, 0.0985, 0.6713], ["C", "8f", 0.1124, 0.1137, 0.6617], ["C", "8f", 0.179, 0.444, 0.6813], ["C", "8f", 0.1902, 0.2848, 0.855], ["C", "8f", 0.241, 0.4724, 0.881], ["H", "8f", 0.1023, 0.1373, 0.5704], ["H", "8f", 0.1416, 0.0357, 0.194], ["H", "8f", 0.1555, 0.3053, 0.8959], ["H", "8f", 0.2172, 0.1309, 0.8819], ["H", "8f", 0.2056, 0.0815, 0.0777], ["H", "8f", 0.2334, 0.4011, 0.4336], ["O", "8f", 0.1636, 0.4795, 0.5785], ["O", "8f", 0.2274, 0.4373, 0.268], ["N", "8f", 0.1533, 0.2936, 0.7282], ["Br", "8f", 0.024, 0.2879, 0.9278], ["Br", "8f", 0.0978, 0.2217, 0.3489]], "relaxed_in": "r²SCAN+rVV10", "starting_structure": "a measured one from the Crystallography Open Database"}, "ground_state": {"method": "r²SCAN+rVV10", "program": "dft", "energy_above_hull_meV_per_atom": 307, "magnetic_order": "none"}, "notes_on_the_results": {"notes": ["By Löwdin's projections, Br1's p orbital along the axis of Vzz holds 1.17 electrons, and the two across it 1.93 each on average; Br2's p orbital along the axis of Vzz holds 1.17 electrons, and the two across it 1.93 each on average. These counts move charge from anions to cations, so they compare only between sites with like neighbours, and to about 0.03 electron. In our tests such counts followed large changes of a gradient, but not always those of about 10%.", "Where the asymmetry is near 1, Vzz's sign and axis say little.", "The remaining notes are on the crystal's structure and ground state.", "Its volume ends 6% smaller than in the measured structure from which it began. The calculation leaves out thermal and zero-point expansion."]}, "run_times": {"this_property": ["r²SCAN+rVV10 single point with electric field gradients (68 atoms, 60 k-points): 37 s on 16 vCPUs (Intel Xeon).", "r²SCAN+rVV10 single point (68 atoms, 60 k-points): 29 s on 16 vCPUs (AMD EPYC).", "Together these used 18 vCPU-minutes."]}}